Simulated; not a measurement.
{"formula": "C15H9Br3N2O4S", "space_group": "P-1", "property": "effective masses", "method": {"name": "r²SCAN+rVV10 without spin–orbit coupling or phonons, as the bare bands' conductivity masses, averaged over each edge's carriers at 300 K", "program": "The DFT code and BoltzTraP2 26.3.1"}, "notes": ["A carrier's mass is the harmonic mean over directions.", "The distance to the next band is the least at one k-point, among the states within 0.1 eV of the edge.", "A density-of-states mass gives the effective density of states at 300 K, and can lie under the conductivity mass where a band isn't parabolic.", "Values are capped at 50 mₑ. A heavier mass is only rough, and the interpolation's noise can make it far too light.", "Coordinates of k are in the reciprocal axes of the conventional cell.", "The remaining notes are on the crystal's structure and ground state.", "In a crystal of molecules, the gap in r²SCAN+rVV10 was typically 35 to 45% narrower than by G₀W₀ in our tests."], "structure": {"cell": {"a": 7.205, "b": 8.701, "c": 12.908, "alpha": 82.31, "beta": 85.84, "gamma": 89.89}, "sites": [["C", "2i", 0.0166, 0.2267, 0.3934], ["C", "2i", 0.0353, 0.7271, 0.4241], ["C", "2i", 0.0726, 0.6345, 0.7747], ["C", "2i", 0.0889, 0.7125, 0.5261], ["C", "2i", 0.1211, 0.659, 0.8787], ["C", "2i", 0.1222, 0.1877, 0.5994], ["C", "2i", 0.1771, 0.1446, 0.4219], ["C", "2i", 0.1955, 0.5403, 0.9434], ["C", "2i", 0.23, 0.122, 0.5238], ["C", "2i", 0.2734, 0.5643, 0.0414], ["C", "2i", 0.3049, 0.7147, 0.0654], ["C", "2i", 0.325, 0.4387, 0.1124], ["C", "2i", 0.3769, 0.7401, 0.1582], ["C", "2i", 0.3982, 0.4637, 0.2053], ["C", "2i", 0.4213, 0.6134, 0.2292], ["H", "2i", -0.0253, 0.837, 0.9432], ["H", "2i", 0.0342, 0.8657, 0.7418], ["H", "2i", 0.118, 0.678, 0.3636], ["H", "2i", 0.1499, 0.402, 0.8491], ["H", "2i", 0.3107, 0.3217, 0.0936], ["H", "2i", 0.3519, 0.0548, 0.5438], ["H", "2i", 0.4022, 0.8579, 0.1721], ["H", "2i", 0.4396, 0.3651, 0.2588], ["H", "2i", 0.4793, 0.6318, 0.3018], ["O", "2i", 0.067, 0.5028, 0.7476], ["O", "2i", 0.205, 0.3969, 0.9189], ["O", "2i", 0.2089, 0.0063, 0.0145], ["O", "2i", 0.435, 0.886, 0.8962], ["N", "2i", 0.0373, 0.7659, 0.7091], ["N", "2i", 0.1006, 0.8104, 0.9083], ["S", "2i", 0.2726, 0.8725, 0.9684], ["Br", "2i", 0.1845, 0.1451, 0.7401], ["Br", "2i", 0.3257, 0.6248, 0.5484], ["Br", "2i", 0.3281, 0.0587, 0.3186]], "relaxed_in": "r²SCAN+rVV10", "starting_structure": "a measured one from the Crystallography Open Database"}, "values": {"electron_mass_mₑ": 9.1, "electron_masses_by_direction_mₑ": {"at 3° from a": 3.3, "at 7° from c": 42, "normal to the ac plane": "over 50"}, "electron_density_of_states_mass_mₑ": 7.5, "effective_density_of_conduction_states_at_300_K_per_cm3": 5.1e+20, "conduction_bottom_at": "zone-boundary point k = (0.5, 0, 0.5)", "distance_to_the_next_conduction_band_eV": 0.2, "hole_mass_mₑ": 5.2, "hole_masses_by_direction_mₑ": {"at 12° from [101]": 2.4, "at 17° from [110]": 9.2, "at 21° from [1−1−1]": 18}, "hole_density_of_states_mass_mₑ": 7.3, "effective_density_of_valence_states_at_300_K_per_cm3": 5e+20, "valence_top_at": "Γ", "distance_to_the_next_valence_band_eV": 0.0}, "ground_state": {"method": "r²SCAN+rVV10", "program": "dft", "energy_above_hull_meV_per_atom": 306, "magnetic_order": "none"}, "notes_on_the_results": {"notes": ["Electrons, whose edge lies at the zone-boundary point k = (0.5, 0, 0.5): 3.30 mₑ at 3° from a, 41.7 at 7° from c and 640 normal to the ac plane, with a harmonic mean of 9.12. Their density-of-states mass, with all bands and valleys, is 7.48 mₑ. At the edge's own wavevector, the next band lies 0.45 eV higher. Among the states within 0.1 eV of the edge, that vertical distance falls to about 0.20 eV.", "The remaining notes are on the crystal's structure and ground state.", "Its volume ends 6% smaller than in the measured structure from which it began. The calculation leaves out thermal and zero-point expansion."], "on_the_method": {"known_error": "We have no test on crystals of molecules or on bands as narrow as its electrons' and holes', whose masses depend strongly on the functional, and whose real carriers often hop as small polarons."}}, "run_times": {"this_property": ["r²SCAN+rVV10 single point with band energies, 6 runs (68 atoms, 18 k-points): from 18 s (bands at 1 k-point) to 3.9 min (bands at 320 k-points) on 16 vCPUs (Intel Xeon), summing to 13 min.", "BoltzTraP2, band interpolation and Boltzmann transport (68 atoms, 6 bands, 561 irreducible k-points): 3 s on 4 vCPUs (AMD EPYC).", "Together these used 3.5 vCPU-hours."]}}